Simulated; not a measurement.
{"formula": "Ba3Pt2Sn4", "space_group": "C2/m", "property": "optical response and colour of a metal", "method": {"name": "r²SCAN", "program": "dft", "known_error": "In our tests on 21 metals, its reflectance near 633 nm missed the measured one by 4 percentage points in the median, but by 19 to 28 in copper, TiN and AuAl₂, and in an earlier test by 38 in VN."}, "notes": ["The spectrum is that of independent particles, without local fields or spin–orbit coupling. The free electrons' damping isn't calculated, but taken as 0.1 eV. The transitions between bands are smeared by 0.1 eV, and their lifetimes, which would smooth peaks and dips, are left out.", "A reflectance is a flat surface's at normal incidence, and the colour is that of its mirror reflection in daylight. They and ε are means over polarisations. The film is free-standing and has that mean ε, and the sunlight is AM1.5G. The sphere is far smaller than the wavelength, and a value for a range is a mean over photon energy. The dip is the lowest clear local minimum from 390 to 750 nm, and its place is only rough.", "The lowest plasmon is taken as the first energy at which ε₁ rises through zero with an ε₂ under 2, or under 5 if that zero is sharp. The strongest peak of energy loss can lie far higher. Over 8 eV ε₁ often grazes zero, so the plasmon can be many eV wide, and another zero could have counted. Its energy hasn't been tested against measurement."], "values": {"unscreened_plasma_energy_of_free_electrons_eV": 3.01, "least_unscreened_plasma_energy_over_polarisations_eV": 0.96, "polarisation_of_plasmon_and_onset": "in the direction in which the crystal conducts best", "lowest_plasmon_eV": 10.77, "interband_onset_eV": null, "reflectance_percent": {"450 nm": 37, "550 nm": 41, "633 nm": 47, "650 nm": 48}, "permittivity_at_633_nm": {"ε1": -0.87, "ε2": 9.5}, "dip_in_reflectance": {"wavelength_nm": 500, "reflectance_percent": 37}, "interband_ε2": {"0.5 eV": 25, "0.75 eV": 22, "1 eV": 15, "1.25 eV": 16, "1.5 eV": 18, "2 eV": 9.0, "3 eV": 9.9, "5 eV": 5.8}, "plasmonic_quality_−ε1/ε2_at_633_nm": 0.09, "colour_CIELAB": {"L*": 71, "a*": 5, "b*": 5, "C*": 7}, "sunlight_absorbed_by_an_opaque_piece_percent": 53, "daylight_through_a_10_nm_film_percent": 46, "width_of_hyperbolic_range_eV": 0.22, "absorption_of_a_small_sphere_in_water_um2_per_um3": {"400 to 700 nm": 19, "700 to 1350 nm": 6.4}, "mean_interband_ε2_from_800_to_2500_nm": 18}, "structure": {"cell": {"a": 13.153, "b": 4.589, "c": 9.677, "beta": 97.51}, "sites": [["Ba", "2a", 0, 0, 0], ["Ba", "4i", 0.3292, 0, 0.3466], ["Pt", "4i", 0.392, 0, 0.7216], ["Sn", "4i", 0.0502, 0, 0.3748], ["Sn", "4i", 0.275, 0, 0.9224]], "relaxed_in": "r²SCAN", "starting_structure": "a calculated one from the Alexandria database"}, "ground_state": {"method": "r²SCAN", "program": "dft", "energy_above_hull_meV_per_atom": 53, "magnetic_order": "none"}, "notes_on_the_results": {"notes": ["The free electrons' plasma energy is 3.01 eV (3.9 along b, 3.3 at 29° from c and 1.0 at 36° from a). The plasmon is given for light polarised in the direction in which the crystal conducts best. That polarisation's ε₁ first rises through zero at 1.08 eV, but with an ε₂ of 15 that is too damped to count as a plasmon. The lowest zero that is sharp, or has little loss, is the plasmon at 10.77 eV.", "Up to 8 eV, the mean ε₂ of the transitions between bands has a local peak of 9.9 at 3.0 eV. For light polarised in the direction in which the crystal conducts best, the ε₂ of the transitions between bands is already over 1 at 0.3 eV, the lowest energy that is looked at, so no onset is given. A clear window, in which it stays under 1 just above the plasmon, is looked for only where the plasmon lies under 5 eV.", "At 633 nm, by axis, ε is −6.4 + 13i at 28° from c, −5.0 + 11i along b and 8.8 + 4.4i at 36° from a. Depending on the polarisation, the reflectance runs from 28 to 59%, a contrast of 31 points.", "The absorption of a small sphere of it in water has no strong, clear peak between 0.5 and 5 eV, but rises to 70 μm² per μm³ by 5 eV. The sphere's plasmon needs ε₁ near −3.5 and a small ε₂.", "From 0.50 eV to 0.72 eV the crystal is hyperbolic: ε₁ is negative for one polarisation and positive for another, and in both larger in size than ε₂. The loss matters least at 0.63 eV, where ε is −36 + 25i along b and 9.8 + 7.0i at 41° from a. Its lower end is set by the positive ε₁, and just beyond it ε is 8.0 + 8.0i at 38° from a. Its upper end is set by the negative ε₁, and just beyond it ε is −23 + 23i along b.", "The remaining notes are on the crystal's structure and ground state.", "Another structure of this formula, one from Alexandria in space group C2/m too but with its atoms arranged differently, lies 7 meV per atom below the crystal."]}, "run_times": {"this_property": ["r²SCAN single point with independent-particle optics (9 atoms, 240 k-points, 165 bands, k·p interpolation between the k-points): 2.2 min on 16 vCPUs (Intel Xeon)."]}}